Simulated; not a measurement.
{"formula": "Zr2Te2Se", "space_group": "P-3m1", "property": "orbital make-up of the electronic states", "method": {"name": "r²SCAN+rVV10, with Löwdin's projections of the states", "program": "our DFT code", "known_error": "In our tests on 61 crystals, our DFT code and VASP agreed within 0.05 eV on a centre and 1 point on a share nine times in ten, but another choice of orbitals often changes a share by 10 to 60% of itself, and typically moves a centre by 0.1 eV, or by 0.3 for an early metal's d and 0.7 for a metal's p."}, "notes": ["Our DFT code projects the states on free atoms' orbitals, made orthogonal by Löwdin's method, and our own script averages over energy, so counts and shares are approximate.", "A shell's centre is the mean energy of the middle 80% of its filled states, over all its element's atoms, and its marks are the means around their 10% and 90% points. Its count includes its share of the bonds, so a formally empty shell has one too.", "Energies are from the Fermi level, and states are counted down to −17 eV. A shell may have gaps between its marks, so its centre is a mean and needn't be a level. Weight in a distant band can pull a mark far out, and the centre too.", "Densities of states are of both spins, and are converged to about 5%, except beside narrow peaks and in dips. Those at the Fermi level are averaged over about 0.1 eV, so beside a steep edge they take in its tail.", "The rest of the states lies in shells that aren't named, such as most elements' outer s, or in no orbital, as between the atoms. Most metals' empty p shells aren't projected on, so their neighbours' counts and shares take in part of that weight.", "These states are calculated without spin–orbit coupling, which would split Se 4p and Te 5p."], "structure": {"cell": {"a": 3.926, "c": 9.995}, "sites": [["Zr", "2d", "1/3", "2/3", 0.1489], ["Te", "2d", "1/3", "2/3", 0.6687], ["Se", "1a", 0, 0, 0]], "relaxed_in": "r²SCAN+rVV10", "starting_structure": "a calculated one from the Alexandria database"}, "values": {"filled_shells": {"Zr 4d": {"electrons_per_atom": 3.1, "centre_eV": -3.15, "lower_mark_eV": null, "upper_mark_eV": -0.6}, "Te 5s": {"electrons_per_atom": 1.8, "centre_eV": -11.27, "lower_mark_eV": -11.8, "upper_mark_eV": -8.5}, "Te 5p": {"electrons_per_atom": 4.3, "centre_eV": -2.82, "lower_mark_eV": -4.3, "upper_mark_eV": -1.5}, "Se 4p": {"electrons_per_atom": 4.4, "centre_eV": -5.86, "lower_mark_eV": -6.8, "upper_mark_eV": -4.1}}, "states_at_the_fermi_level_per_eV_per_atom": 0.33, "mean_states_per_eV_per_atom_in_ranges_from_the_fermi_level": {"−1.5 to 0 eV": 0.34, "−0.3 to 0 eV": 0.24, "0 to 0.3 eV": 0.42, "0 to 1.5 eV": 0.69}, "shares_at_the_fermi_level_percent": {"Zr 4d": 66, "Te 5p": 24, "Se 4p": 5, "the rest": 5}, "states_at_the_fermi_level_per_eV_per_atom_of_its_element": {"Zr 4d": 0.55, "Te 5s": 0.002, "Te 5p": 0.2, "Se 4p": 0.087}}, "ground_state": {"method": "r²SCAN+rVV10", "program": "our DFT code", "energy_above_hull_meV_per_atom": 77, "magnetic_order": "none"}, "notes_on_the_results": {"notes": ["Part of Zr 4d lies far down, among the s bands, which pull its lower mark down to −8.3 eV, so that isn't given as a value.", "Within 1.5 eV of the Fermi level the density of states, per eV and atom and averaged over about 0.1 eV, is highest (1.20) at +1.10 eV. Within 1.5 eV of the Fermi level it is lowest (0.23) at −0.20 eV."]}, "run_times": {"this_property": ["Our DFT code, r²SCAN+rVV10 single point with density of states (5 atoms, 400 k-points, 2,527-point k-mesh for the density of states): 11 s on 16 vCPUs (AMD EPYC)."]}}